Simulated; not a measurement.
{"formula": "SrCa5P4", "space_group": "C2/m", "property": "infrared spectrum", "method": {"name": "r²SCAN+rVV10, from the harmonic vibrations at Γ and the Born charges, with the response to a field in r²SCAN", "program": "dft", "known_error": "In our tests of r²SCAN on 200 measured infrared and Raman lines of 41 crystals, half of the frequencies were within 1.6% and nine in ten within 7%, soft ones worst, but no intensity was compared with a measurement."}, "notes": ["By symmetry, the optical modes are 8Ag + 4Bg, seen in Raman spectra alone; and 5Au + 10Bu, seen in infrared spectra alone.", "Only a few kinds of bond are examined in naming a mode's motion, so it may also stretch others.", "The lines are at their harmonic, transverse frequencies, and a negative one is imaginary. Stability away from Γ wasn't calculated. Intensities are areas, averaged over directions and for a mole of the formula as it's written. A relative one has the largest as 100, and is null where symmetry forbids the line. Brackets give the direction of the field that is absorbed. Only the main shares of the kinetic energy are given."], "caution": "Some of these results are doubtful; see the notes after them.", "values": {"infrared_active_lines": 15, "strongest_line_cm-1": null, "as_calculated_for_the_unstable_structure": {"strongest_line_cm-1": 238, "its_intensity_km_per_mol": 1191, "total_intensity_km_per_mol": 5488, "highest_polar_longitudinal_frequency_cm-1": 340, "lines": [{"frequency_cm-1": -60, "symmetry": "Bu (⊥ b)", "relative_intensity": 3, "raman_active": false, "kinetic_energy": "Ca 70%, Sr 20%"}, {"frequency_cm-1": 94, "symmetry": "Ag", "relative_intensity": null, "raman_active": true, "kinetic_energy": "Ca 92%"}, {"frequency_cm-1": 107, "symmetry": "Bu (⊥ b)", "relative_intensity": 13, "raman_active": false, "kinetic_energy": "Ca 49%, Sr 42%"}, {"frequency_cm-1": 111, "symmetry": "Bu (⊥ b)", "relative_intensity": 28, "raman_active": false, "kinetic_energy": "Sr 59%, P 26%, Ca 15%"}, {"frequency_cm-1": 117, "symmetry": "Au (∥ b)", "relative_intensity": 0, "raman_active": false, "kinetic_energy": "Sr 61%, Ca 25%"}, {"frequency_cm-1": 129, "symmetry": "Au (∥ b)", "relative_intensity": 1, "raman_active": false, "kinetic_energy": "Ca 78%, P 20%"}, {"frequency_cm-1": 132, "symmetry": "Ag", "relative_intensity": null, "raman_active": true, "kinetic_energy": "P 65%, Ca 35%"}, {"frequency_cm-1": 143, "symmetry": "Bu (⊥ b)", "relative_intensity": 24, "raman_active": false, "kinetic_energy": "Ca 81%, P 18%"}, {"frequency_cm-1": 144, "symmetry": "Bg", "relative_intensity": null, "raman_active": true, "kinetic_energy": "Ca 66%, P 34%"}, {"frequency_cm-1": 173, "symmetry": "Ag", "relative_intensity": null, "raman_active": true, "kinetic_energy": "Ca 87%"}, {"frequency_cm-1": 175, "symmetry": "Au (∥ b)", "relative_intensity": 2, "raman_active": false, "kinetic_energy": "Ca 72%, P 17%"}, {"frequency_cm-1": 178, "symmetry": "Ag", "relative_intensity": null, "raman_active": true, "kinetic_energy": "P 70%, Ca 30%"}, {"frequency_cm-1": 180, "symmetry": "Bu (⊥ b)", "relative_intensity": 38, "raman_active": false, "kinetic_energy": "Ca 66%, P 31%"}, {"frequency_cm-1": 182, "symmetry": "Bg", "relative_intensity": null, "raman_active": true, "kinetic_energy": "Ca 99%"}, {"frequency_cm-1": 199, "symmetry": "Bu (⊥ b)", "relative_intensity": 28, "raman_active": false, "kinetic_energy": "P 48%, Ca 34%, Sr 18%"}, {"frequency_cm-1": 201, "symmetry": "Bg", "relative_intensity": null, "raman_active": true, "kinetic_energy": "P 99%"}, {"frequency_cm-1": 202, "symmetry": "Ag", "relative_intensity": null, "raman_active": true, "kinetic_energy": "Ca 74%, P 26%"}, {"frequency_cm-1": 224, "symmetry": "Bu (⊥ b)", "relative_intensity": 33, "raman_active": false, "kinetic_energy": "P 56%, Ca 32%"}, {"frequency_cm-1": 237, "symmetry": "Bu (⊥ b)", "relative_intensity": 45, "raman_active": false, "kinetic_energy": "P 66%, Ca 33%", "motion": "stretches Ca–P"}, {"frequency_cm-1": 238, "symmetry": "Au (∥ b)", "relative_intensity": 100, "raman_active": false, "kinetic_energy": "P 52%, Ca 44%", "motion": "stretches Ca–P"}, {"frequency_cm-1": 249, "symmetry": "Ag", "relative_intensity": null, "raman_active": true, "kinetic_energy": "P 84%, Ca 16%", "motion": "stretches Ca–P"}, {"frequency_cm-1": 257, "symmetry": "Bg", "relative_intensity": null, "raman_active": true, "kinetic_energy": "P 66%, Ca 34%", "motion": "stretches Ca–P"}, {"frequency_cm-1": 259, "symmetry": "Au (∥ b)", "relative_intensity": 51, "raman_active": false, "kinetic_energy": "P 67%, Ca 33%", "motion": "stretches Ca–P"}, {"frequency_cm-1": 265, "symmetry": "Bu (⊥ b)", "relative_intensity": 60, "raman_active": false, "kinetic_energy": "Ca 64%, P 35%", "motion": "stretches Ca–P"}, {"frequency_cm-1": 274, "symmetry": "Ag", "relative_intensity": null, "raman_active": true, "kinetic_energy": "P 63%, Ca 37%", "motion": "stretches Ca–P"}, {"frequency_cm-1": 289, "symmetry": "Bu (⊥ b)", "relative_intensity": 34, "raman_active": false, "kinetic_energy": "Ca 58%, P 42%", "motion": "stretches Ca–P"}, {"frequency_cm-1": 318, "symmetry": "Ag", "relative_intensity": null, "raman_active": true, "kinetic_energy": "P 71%, Ca 29%", "motion": "stretches Ca–P"}]}}, "structure": {"cell": {"a": 16.436, "b": 4.583, "c": 7.246, "beta": 95.22}, "sites": [["Sr", "2a", 0, 0, 0], ["Ca", "2c", 0, 0, 0.5], ["Ca", "4i", 0.3286, 0, 0.0065], ["Ca", "4i", 0.341, 0, 0.5245], ["P", "4i", 0.1909, 0, 0.2435], ["P", "4i", 0.463, 0, 0.2608]], "relaxed_in": "r²SCAN+rVV10", "starting_structure": "a calculated one from the Alexandria database"}, "ground_state": {"method": "r²SCAN+rVV10", "program": "dft", "energy_above_hull_meV_per_atom": 85, "magnetic_order": "none"}, "notes_on_the_results": {"notes": ["No line or strength counts as a value, since the structure is unstable.", "The Born charges, as means over directions and each element's atoms, are 2.29 for Sr, 2.05 for Ca and −3.13 for P. A line's dipole needn't follow from the mean Born charges, since their principal values run from 1.63 to 2.77 for Sr and from 1.44 to 3.06 for Ca.", "An imaginary frequency means that in r²SCAN+rVV10 the crystal would distort along that vibration. Moving the atoms along the vibration at 60i cm⁻¹ would lower the space group to Cm.", "The remaining notes are on the crystal's structure and ground state.", "At its size, the gap in r²SCAN+rVV10 is typically 20 to 40% too narrow, by our tests, and can be under half the real one."]}, "run_times": {"this_property": ["r²SCAN+rVV10 finite-difference Γ-point phonons with their ground state (10 atoms, 120 k-points): 49 s on 16 vCPUs (AMD EPYC).", "r²SCAN DFPT permittivity and Born charges with their ground state (10 atoms, 120 k-points, further k-points of its own for the field's response): 61 s on 16 vCPUs (Intel Xeon).", "Together these used 29 vCPU-minutes."]}}